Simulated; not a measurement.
{"material": "amorphous Ti₀.₈Si₀.₂O₁.₇₁N₀.₁₉ on GaN", "family": "amorphous insulators on GaN and silicon carbide", "design": {"channel": "GaN", "host": "Ti", "guest": "Si", "share": 0.2, "nitrogen": 0.1}, "what": "one periodic stack of amorphous Ti₀.₈Si₀.₂O₁.₇₁N₀.₁₉ and GaN(0001), with two interfaces", "formula": "Ga120Ti31H18N128O75Si8", "method": "Quenched from the melt with the learned potential PET-MAD, and partly relaxed in r²SCAN with the channel's inner planes held. The barriers use this stack's line-up, HSE06 edges for the channel, and dielectric-dependent PBE0 edges for the vibrating glass. The channel is two mirrored halves, whose backs are capped with hydrogen and face each other across a gap.", "check_against_measurements": {"summary": "Barriers for holes were compared with 18 photoemission values from three groups, mostly of simple oxides on GaN. A change of insulator within one group's values was 0.63 eV off, against 1.03 eV for predicting no change, but among the metal oxides alone it was hardly better than predicting no change. Barriers for electrons failed the same check (1.6 eV off, no better than no change), and oxynitrides, the interface's own dipole and the other properties are unchecked.", "properties": {"barrier for holes": {"bar": "missed, with an error in a change of 0.63 eV, where 0.5 was allowed and predicting no change gives 1.03", "least_change_taken_as_resolved": "0.65 eV"}}, "failed": {"barrier for electrons": "an error in a change of 1.63 eV, against a bar of 0.50 and 1.60 for predicting no change"}}, "caveats": ["The hybrid's gaps of these glasses can miss those of real films by about 2 eV either way. Silica's is 9.9 eV against a measured 8.9 (Afanas'ev and Stesmans, 2000), and MgO's barriers on GaN are 2.3 eV for holes and 0.1 for electrons, against a measured 1.2 and 2.8 (Supardan and colleagues, 2019)."], "caution": "Some of these results are doubtful; see the notes after them.", "against_photoemission": "This very pair wasn't compared. In the check's TiO₂ on GaN, the insulator's conduction edge over the channel's valence edge is 0.53 eV above one group's measured value, and the barrier for holes is 0.34 eV above one group's measured value. Nitrogen moves the valence edge, and this design may miss by another amount.", "quench_ps": 14.4, "barriers_ev": {"electrons": 0.515, "holes": 0.995}, "r2scan_gap_at_one_k_point_ev": 2.376, "largest_force_left_ev_angstrom": 0.249, "structure_from_learned_potential": {"lattice_angstrom": [[9.567, 5.524, 0.0], [-9.567, 5.524, 0.0], [0.0, 0.0, 46.096]], "sites_fractional": [["Ga", 0.0011, 0.4989, 0.6079], ["Ga", 0.1646, 0.8321, 0.6075], ["Ga", 0.0014, 0.0011, 0.607], ["Ga", 0.1682, 0.3346, 0.6072], ["Ga", 0.3334, 0.6691, 0.6084], ["Ga", 0.3354, 0.1685, 0.6089], ["Ga", 0.5003, 0.4996, 0.6081], ["Ga", 0.6669, 0.8344, 0.6078], ["Ga", 0.4942, 0.9988, 0.6111], ["Ga", 0.6681, 0.3344, 0.6084], ["Ga", 0.8351, 0.6676, 0.6065], ["Ga", 0.8327, 0.1677, 0.6093], ["N", 0.1662, 0.6666, 0.5942], ["N", 0.331, 1.0, 0.595], ["N", 0.1694, 0.1684, 0.5946], ["N", 0.3366, 0.5044, 0.5944], ["N", 0.5, 0.8365, 0.5956], ["N", 0.5022, 0.3348, 0.5944], ["N", 0.6676, 0.6666, 0.5943], ["N", 0.8333, 0.0017, 0.5951], ["N", 0.6618, 0.1627, 0.5956], ["N", 0.8351, 0.5015, 0.5944], ["N", 0.9996, 0.8324, 0.5931], ["N", 0.0001, 0.3312, 0.5939], ["Ga", 0.1665, 0.6665, 0.5521], ["Ga", 0.3335, 0.0003, 0.5526], ["Ga", 0.1677, 0.1672, 0.5523], ["Ga", 0.334, 0.5008, 0.5522], ["Ga", 0.4997, 0.8342, 0.5528], ["Ga", 0.5006, 0.3336, 0.5523], ["Ga", 0.6666, 0.6665, 0.552], ["Ga", 0.8334, 0.0007, 0.5525], ["Ga", 0.6656, 0.1654, 0.553], ["Ga", 0.8336, 0.5001, 0.5521], ["Ga", 0.0003, 0.8331, 0.5515], ["Ga", 0.9996, 0.3327, 0.5521], ["N", 0.0, 0.5, 0.5384], ["N", 0.1667, 0.8333, 0.5384], ["N", 0.0, 0.0, 0.5384], ["N", 0.1667, 0.3333, 0.5384], ["N", 0.3333, 0.6667, 0.5384], ["N", 0.3333, 0.1667, 0.5384], ["N", 0.5, 0.5, 0.5384], ["N", 0.6667, 0.8333, 0.5384], ["N", 0.5, 0.0, 0.5384], ["N", 0.6667, 0.3333, 0.5384], ["N", 0.8333, 0.6667, 0.5384], ["N", 0.8333, 0.1667, 0.5384], ["Ga", 0.0, 0.5, 0.496], ["Ga", 0.1667, 0.8333, 0.496], ["Ga", 0.0, 0.0, 0.496], ["Ga", 0.1667, 0.3333, 0.496], ["Ga", 0.3333, 0.6667, 0.496], ["Ga", 0.3333, 0.1667, 0.496], ["Ga", 0.5, 0.5, 0.496], ["Ga", 0.6667, 0.8333, 0.496], ["Ga", 0.5, 0.0, 0.496], ["Ga", 0.6667, 0.3333, 0.496], ["Ga", 0.8333, 0.6667, 0.496], ["Ga", 0.8333, 0.1667, 0.496], ["N", 0.1667, 0.6667, 0.4821], ["N", 0.3333, 1.0, 0.4821], ["N", 0.1667, 0.1667, 0.4821], ["N", 0.3333, 0.5, 0.4821], ["N", 0.5, 0.8333, 0.4821], ["N", 0.5, 0.3333, 0.4821], ["N", 0.6667, 0.6667, 0.4821], ["N", 0.8333, 1.0, 0.4821], ["N", 0.6667, 0.1667, 0.4821], ["N", 0.8333, 0.5, 0.4821], ["N", 0.0, 0.8333, 0.4821], ["N", 1.0, 0.3333, 0.4821], ["Ga", 0.1667, 0.6667, 0.4396], ["Ga", 0.3333, 1.0, 0.4396], ["Ga", 0.1667, 0.1667, 0.4396], ["Ga", 0.3333, 0.5, 0.4396], ["Ga", 0.5, 0.8333, 0.4396], ["Ga", 0.5, 0.3333, 0.4396], ["Ga", 0.6667, 0.6667, 0.4396], ["Ga", 0.8333, 1.0, 0.4396], ["Ga", 0.6667, 0.1667, 0.4396], ["Ga", 0.8333, 0.5, 0.4396], ["Ga", 0.0, 0.8333, 0.4396], ["Ga", 1.0, 0.3333, 0.4396], ["N", 0.0, 0.5, 0.4258], ["N", 0.1667, 0.8333, 0.4258], ["N", 0.0, 0.0, 0.4258], ["N", 0.1667, 0.3333, 0.4258], ["N", 0.3333, 0.6667, 0.4258], ["N", 0.3333, 0.1667, 0.4258], ["N", 0.5, 0.5, 0.4258], ["N", 0.6667, 0.8333, 0.4258], ["N", 0.5, 0.0, 0.4258], ["N", 0.6667, 0.3333, 0.4258], ["N", 0.8333, 0.6667, 0.4258], ["N", 0.8333, 0.1667, 0.4258], ["Ga", 0.0, 0.5, 0.3833], ["Ga", 0.1667, 0.8333, 0.3833], ["Ga", 0.0, 0.0, 0.3833], ["Ga", 0.1667, 0.3333, 0.3833], ["Ga", 0.3333, 0.6667, 0.3833], ["Ga", 0.3333, 0.1667, 0.3833], ["Ga", 0.5, 0.5, 0.3833], ["Ga", 0.6667, 0.8333, 0.3833], ["Ga", 0.5, 0.0, 0.3833], ["Ga", 0.6667, 0.3333, 0.3833], ["Ga", 0.8333, 0.6667, 0.3833], ["Ga", 0.8333, 0.1667, 0.3833], ["N", 0.1667, 0.6667, 0.3694], ["N", 0.3333, 1.0, 0.3694], ["N", 0.1667, 0.1667, 0.3694], ["N", 0.3333, 0.5, 0.3694], ["N", 0.5, 0.8333, 0.3694], ["N", 0.5, 0.3333, 0.3694], ["N", 0.6667, 0.6667, 0.3694], ["N", 0.8333, 1.0, 0.3694], ["N", 0.6667, 0.1667, 0.3694], ["N", 0.8333, 0.5, 0.3694], ["N", 0.0, 0.8333, 0.3694], ["N", 1.0, 0.3333, 0.3694], ["H", 0.3333, 1.0, 0.3473], ["H", 0.1667, 0.1667, 0.3473], ["H", 0.3333, 0.5, 0.3473], ["H", 0.5, 0.8333, 0.3473], ["H", 0.6667, 0.6667, 0.3473], ["H", 0.6667, 0.1667, 0.3473], ["H", 0.8333, 0.5, 0.3473], ["H", 0.0, 0.8333, 0.3473], ["H", 1.0, 0.3333, 0.3473], ["Ga", 0.9945, 0.5036, 0.9987], ["Ga", 0.169, 0.8371, 0.0008], ["Ga", 0.0017, 0.0038, 0.0022], ["Ga", 0.1621, 0.3344, 0.0], ["Ga", 0.3264, 0.667, 1.0], ["Ga", 0.3349, 0.1731, 0.0009], ["Ga", 0.4977, 0.5061, 0.001], ["Ga", 0.6668, 0.8332, 0.0007], ["Ga", 0.5033, 0.0006, 0.9978], ["Ga", 0.667, 0.3456, 0.0001], ["Ga", 0.8402, 0.6766, 0.0004], ["Ga", 0.8312, 0.1684, 0.9986], ["N", 0.1618, 0.6689, 0.0148], ["N", 0.3382, 0.0046, 0.0124], ["N", 0.1675, 0.1704, 0.0147], ["N", 0.328, 0.5009, 0.0138], ["N", 0.4981, 0.8322, 0.0135], ["N", 0.4999, 0.3403, 0.0148], ["N", 0.6695, 0.6688, 0.0141], ["N", 0.832, 0.0018, 0.014], ["N", 0.666, 0.1735, 0.0118], ["N", 0.8327, 0.5072, 0.0147], ["N", 0.0047, 0.8398, 0.015], ["N", 0.995, 0.3367, 0.0133], ["Ga", 0.1657, 0.6663, 0.0564], ["Ga", 0.3345, 0.0004, 0.0557], ["Ga", 0.1671, 0.1675, 0.0567], ["Ga", 0.3322, 0.4999, 0.0562], ["Ga", 0.4994, 0.8331, 0.0559], ["Ga", 0.5005, 0.3345, 0.0566], ["Ga", 0.6673, 0.6667, 0.0564], ["Ga", 0.8329, 0.0004, 0.0564], ["Ga", 0.6668, 0.1679, 0.0553], ["Ga", 0.8339, 0.5011, 0.0564], ["Ga", 0.0008, 0.8338, 0.0569], ["Ga", 0.9991, 0.334, 0.0557], ["N", 0.0, 0.5, 0.0702], ["N", 0.1667, 0.8333, 0.0702], ["N", 0.0, 0.0, 0.0702], ["N", 0.1667, 0.3333, 0.0702], ["N", 0.3333, 0.6667, 0.0702], ["N", 0.3333, 0.1667, 0.0702], ["N", 0.5, 0.5, 0.0702], ["N", 0.6667, 0.8333, 0.0702], ["N", 0.5, 0.0, 0.0702], ["N", 0.6667, 0.3333, 0.0702], ["N", 0.8333, 0.6667, 0.0702], ["N", 0.8333, 0.1667, 0.0702], ["Ga", 0.0, 0.5, 0.1127], ["Ga", 0.1667, 0.8333, 0.1127], ["Ga", 0.0, 0.0, 0.1127], ["Ga", 0.1667, 0.3333, 0.1127], ["Ga", 0.3333, 0.6667, 0.1127], ["Ga", 0.3333, 0.1667, 0.1127], ["Ga", 0.5, 0.5, 0.1127], ["Ga", 0.6667, 0.8333, 0.1127], ["Ga", 0.5, 0.0, 0.1127], ["Ga", 0.6667, 0.3333, 0.1127], ["Ga", 0.8333, 0.6667, 0.1127], ["Ga", 0.8333, 0.1667, 0.1127], ["N", 0.1667, 0.6667, 0.1266], ["N", 0.3333, 1.0, 0.1266], ["N", 0.1667, 0.1667, 0.1266], ["N", 0.3333, 0.5, 0.1266], ["N", 0.5, 0.8333, 0.1266], ["N", 0.5, 0.3333, 0.1266], ["N", 0.6667, 0.6667, 0.1266], ["N", 0.8333, 1.0, 0.1266], ["N", 0.6667, 0.1667, 0.1266], ["N", 0.8333, 0.5, 0.1266], ["N", 0.0, 0.8333, 0.1266], ["N", 1.0, 0.3333, 0.1266], ["Ga", 0.1667, 0.6667, 0.169], ["Ga", 0.3333, 1.0, 0.169], ["Ga", 0.1667, 0.1667, 0.169], ["Ga", 0.3333, 0.5, 0.169], ["Ga", 0.5, 0.8333, 0.169], ["Ga", 0.5, 0.3333, 0.169], ["Ga", 0.6667, 0.6667, 0.169], ["Ga", 0.8333, 1.0, 0.169], ["Ga", 0.6667, 0.1667, 0.169], ["Ga", 0.8333, 0.5, 0.169], ["Ga", 0.0, 0.8333, 0.169], ["Ga", 1.0, 0.3333, 0.169], ["N", 0.0, 0.5, 0.1829], ["N", 0.1667, 0.8333, 0.1829], ["N", 0.0, 0.0, 0.1829], ["N", 0.1667, 0.3333, 0.1829], ["N", 0.3333, 0.6667, 0.1829], ["N", 0.3333, 0.1667, 0.1829], ["N", 0.5, 0.5, 0.1829], ["N", 0.6667, 0.8333, 0.1829], ["N", 0.5, 0.0, 0.1829], ["N", 0.6667, 0.3333, 0.1829], ["N", 0.8333, 0.6667, 0.1829], ["N", 0.8333, 0.1667, 0.1829], ["Ga", 0.0, 0.5, 0.2254], ["Ga", 0.1667, 0.8333, 0.2254], ["Ga", 0.0, 0.0, 0.2254], ["Ga", 0.1667, 0.3333, 0.2254], ["Ga", 0.3333, 0.6667, 0.2254], ["Ga", 0.3333, 0.1667, 0.2254], ["Ga", 0.5, 0.5, 0.2254], ["Ga", 0.6667, 0.8333, 0.2254], ["Ga", 0.5, 0.0, 0.2254], ["Ga", 0.6667, 0.3333, 0.2254], ["Ga", 0.8333, 0.6667, 0.2254], ["Ga", 0.8333, 0.1667, 0.2254], ["N", 0.1667, 0.6667, 0.2393], ["N", 0.3333, 1.0, 0.2393], ["N", 0.1667, 0.1667, 0.2393], ["N", 0.3333, 0.5, 0.2393], ["N", 0.5, 0.8333, 0.2393], ["N", 0.5, 0.3333, 0.2393], ["N", 0.6667, 0.6667, 0.2393], ["N", 0.8333, 1.0, 0.2393], ["N", 0.6667, 0.1667, 0.2393], ["N", 0.8333, 0.5, 0.2393], ["N", 0.0, 0.8333, 0.2393], ["N", 1.0, 0.3333, 0.2393], ["H", 0.3333, 1.0, 0.2614], ["H", 0.1667, 0.1667, 0.2614], ["H", 0.3333, 0.5, 0.2614], ["H", 0.5, 0.8333, 0.2614], ["H", 0.6667, 0.6667, 0.2614], ["H", 0.6667, 0.1667, 0.2614], ["H", 0.8333, 0.5, 0.2614], ["H", 0.0, 0.8333, 0.2614], ["H", 1.0, 0.3333, 0.2614], ["Ti", 0.9867, 0.1439, 0.9424], ["Ti", 0.675, 0.2579, 0.8963], ["O", 0.0432, 0.6533, 0.7376], ["O", 0.6336, 0.6903, 0.7022], ["Si", 0.3472, 0.3714, 0.8788], ["Ti", 0.1503, 0.6545, 0.7665], ["O", 0.8325, 0.2074, 0.7408], ["O", 0.159, 0.6409, 0.6921], ["O", 0.0884, 0.9946, 0.9069], ["Ti", 0.341, 0.3371, 0.6756], ["O", 0.6623, 0.0762, 0.9028], ["Ti", 0.4834, 0.3465, 0.9393], ["O", 0.4358, 0.8109, 0.6997], ["O", 0.5271, 0.2398, 0.9152], ["N", 0.5282, 0.596, 0.8146], ["O", 0.1438, 0.5594, 0.9069], ["O", 0.7856, 0.4473, 0.9052], ["O", 0.4855, 0.5287, 0.9609], ["Ti", 0.6527, 0.9944, 0.7772], ["O", 0.1655, 0.8432, 0.9591], ["Si", 0.0372, 0.5279, 0.7145], ["O", 0.3068, 0.3561, 0.7823], ["O", 0.0978, 0.1855, 0.7451], ["O", 0.882, 0.7256, 0.9601], ["O", 0.2893, 0.7893, 0.8792], ["O", 0.233, 0.5692, 0.7982], ["O", 0.5083, 0.7598, 0.8559], ["O", 0.6453, 0.197, 0.6942], ["O", 0.9988, 0.4697, 0.647], ["Ti", 0.0698, 0.4021, 0.8828], ["O", 0.2033, 0.3604, 0.6464], ["O", 0.6103, 0.3968, 0.8106], ["O", 0.1331, 0.8158, 0.6479], ["O", 0.7595, 0.8386, 0.8318], ["O", 0.0363, 0.3846, 0.6955], ["Si", 0.0904, 0.1092, 0.8847], ["O", 0.3609, 0.2169, 0.9622], ["N", 0.9661, 0.5256, 0.9587], ["O", 0.028, 0.7793, 0.8518], ["N", 0.3261, 0.0079, 0.7028], ["Ti", 0.1312, 0.6478, 0.9419], ["O", 0.0106, 0.5754, 0.794], ["O", 0.8629, 0.4398, 0.7076], ["Ti", 0.1559, 0.0189, 0.7078], ["O", 0.5361, 0.9801, 0.9591], ["O", 0.6563, 0.8035, 0.6472], ["Ti", 0.81, 0.4959, 0.7936], ["O", 0.6743, 0.6033, 0.9243], ["O", 0.0215, 0.715, 0.9135], ["O", 0.9641, 0.0482, 0.8603], ["O", 0.8375, 0.3678, 0.8207], ["Ti", 0.558, 0.2378, 0.7828], ["Ti", 0.6625, 0.6675, 0.665], ["Si", 0.583, 0.6655, 0.9394], ["O", 0.381, 0.3776, 0.9125], ["O", 0.6377, 0.8994, 0.7436], ["Si", 0.7201, 0.2135, 0.8333], ["O", 0.519, 0.5061, 0.6488], ["N", 0.0123, 0.2952, 0.7916], ["O", 0.0158, 0.0055, 0.9613], ["O", 0.4415, 0.9787, 0.651], ["Ti", 0.8123, 0.545, 0.9374], ["O", 0.0107, 0.8561, 0.6936], ["O", 0.1677, 0.0004, 0.7469], ["Ti", 0.35, 0.0072, 0.7482], ["O", 0.8186, 0.0418, 0.7901], ["O", 0.2378, 0.2113, 0.869], ["Ti", 0.2022, 0.1627, 0.7748], ["O", 0.0129, 0.9758, 0.6454], ["O", 0.1121, 0.2902, 0.9618], ["O", 0.7339, 0.5924, 0.849], ["O", 0.0837, 0.0878, 0.8053], ["O", 0.8788, 0.2979, 0.8875], ["O", 0.8431, 0.676, 0.7972], ["Ti", 0.1016, 0.7002, 0.8764], ["Ti", 0.379, 0.5387, 0.7867], ["O", 0.2737, 0.657, 0.9621], ["Ti", 0.8379, 0.3302, 0.6669], ["Si", 0.0025, 0.8371, 0.6589], ["Ti", 0.3864, 0.6893, 0.8861], ["O", 0.4285, 0.6216, 0.7514], ["O", 0.8233, 0.1248, 0.9589], ["Ti", 0.055, 0.4456, 0.817], ["O", 0.5531, 0.8446, 0.8011], ["N", 0.0427, 0.2198, 0.9022], ["Ti", 0.7251, 0.2775, 0.7295], ["O", 0.6282, 0.2323, 0.8579], ["O", 0.4715, 0.3091, 0.6958], ["O", 0.6668, 0.8091, 0.9604], ["O", 0.3248, 0.4836, 0.6916], ["O", 0.7871, 0.1182, 0.8434], ["N", 0.7161, 0.3879, 0.7616], ["O", 0.701, 0.3445, 0.6475], ["Ti", 0.3186, 0.8188, 0.6745], ["O", 0.8303, 0.1843, 0.6489], ["O", 0.1935, 0.1818, 0.6912], ["Ti", 0.959, 0.1397, 0.819], ["Ti", 0.1856, 0.4894, 0.6708], ["Ti", 0.5272, 0.7459, 0.7231], ["Ti", 0.0178, 0.2881, 0.7515], ["Ti", 0.0354, 0.8664, 0.939], ["O", 0.0603, 0.3183, 0.844], ["Ti", 0.47, 0.1595, 0.6785], ["O", 0.8209, 0.9865, 0.9148], ["O", 0.6206, 0.1317, 0.805], ["O", 0.3716, 0.1985, 0.6481], ["Ti", 0.8439, 0.1065, 0.8851], ["O", 0.8472, 0.6987, 0.6492], ["O", 0.2937, 0.4867, 0.8751], ["Si", 0.5912, 0.7657, 0.8264], ["O", 0.0645, 0.5417, 0.855], ["O", 0.1114, 0.4857, 0.7435], ["N", 0.5119, 0.7425, 0.9169], ["O", 0.6668, 0.4088, 0.9616], ["Si", 0.5825, 0.4972, 0.833], ["O", 0.2958, 0.8385, 0.7644], ["O", 0.5571, 0.1089, 0.7514], ["N", 0.3723, 0.15, 0.7762], ["Ti", 0.8672, 0.7527, 0.8332], ["O", 0.3069, 0.6758, 0.6483], ["O", 0.4774, 0.408, 0.8581], ["Ti", 0.6386, 0.9489, 0.9339]]}, "structure_after_r2scan": {"lattice_angstrom": [[9.567, 5.524, 0.0], [-9.567, 5.524, 0.0], [0.0, 0.0, 46.096]], "sites_fractional": [["Ga", 0.997, 0.4979, 0.6081], ["Ga", 0.1653, 0.8305, 0.6076], ["Ga", 0.0013, 0.999, 0.6077], ["Ga", 0.1704, 0.3347, 0.608], ["Ga", 0.3336, 0.6676, 0.6087], ["Ga", 0.3346, 0.1668, 0.6085], ["Ga", 0.5016, 0.4987, 0.608], ["Ga", 0.6667, 0.8332, 0.6081], ["Ga", 0.4958, 0.9971, 0.6108], ["Ga", 0.6649, 0.3296, 0.6089], ["Ga", 0.8346, 0.6661, 0.6064], ["Ga", 0.8347, 0.1671, 0.6093], ["N", 0.165, 0.6638, 0.5946], ["N", 0.3318, 0.9986, 0.595], ["N", 0.1683, 0.1671, 0.5949], ["N", 0.3376, 0.5035, 0.5945], ["N", 0.5001, 0.8347, 0.5954], ["N", 0.5012, 0.3329, 0.5943], ["N", 0.6679, 0.6665, 0.5942], ["N", 0.8341, 0.0004, 0.5953], ["N", 0.6637, 0.1612, 0.5953], ["N", 0.8295, 0.4975, 0.5944], ["N", 0.9999, 0.8311, 0.5932], ["N", 0.0026, 0.3331, 0.5947], ["Ga", 0.1663, 0.6661, 0.5524], ["Ga", 0.3337, 0.0001, 0.5527], ["Ga", 0.1673, 0.167, 0.5524], ["Ga", 0.3342, 0.5009, 0.5523], ["Ga", 0.4998, 0.8341, 0.5528], ["Ga", 0.5005, 0.3335, 0.5523], ["Ga", 0.6667, 0.6665, 0.5521], ["Ga", 0.8335, 0.0005, 0.5527], ["Ga", 0.6659, 0.1654, 0.553], ["Ga", 0.8325, 0.4994, 0.5522], ["Ga", 0.0003, 0.8331, 0.5516], ["Ga", 0.0004, 0.3332, 0.5525], ["N", 0.0, 0.5, 0.5384], ["N", 0.1667, 0.8333, 0.5384], ["N", 0.0, 0.0, 0.5384], ["N", 0.1667, 0.3333, 0.5384], ["N", 0.3333, 0.6667, 0.5384], ["N", 0.3333, 0.1667, 0.5384], ["N", 0.5, 0.5, 0.5384], ["N", 0.6667, 0.8333, 0.5384], ["N", 0.5, 0.0, 0.5384], ["N", 0.6667, 0.3333, 0.5384], ["N", 0.8333, 0.6667, 0.5384], ["N", 0.8333, 0.1667, 0.5384], ["Ga", 0.0, 0.5, 0.496], ["Ga", 0.1667, 0.8333, 0.496], ["Ga", 0.0, 0.0, 0.496], ["Ga", 0.1667, 0.3333, 0.496], ["Ga", 0.3333, 0.6667, 0.496], ["Ga", 0.3333, 0.1667, 0.496], ["Ga", 0.5, 0.5, 0.496], ["Ga", 0.6667, 0.8333, 0.496], ["Ga", 0.5, 0.0, 0.496], ["Ga", 0.6667, 0.3333, 0.496], ["Ga", 0.8333, 0.6667, 0.496], ["Ga", 0.8333, 0.1667, 0.496], ["N", 0.1667, 0.6667, 0.4821], ["N", 0.3333, 1.0, 0.4821], ["N", 0.1667, 0.1667, 0.4821], ["N", 0.3333, 0.5, 0.4821], ["N", 0.5, 0.8333, 0.4821], ["N", 0.5, 0.3333, 0.4821], ["N", 0.6667, 0.6667, 0.4821], ["N", 0.8333, 1.0, 0.4821], ["N", 0.6667, 0.1667, 0.4821], ["N", 0.8333, 0.5, 0.4821], ["N", 0.0, 0.8333, 0.4821], ["N", 1.0, 0.3333, 0.4821], ["Ga", 0.1667, 0.6667, 0.4396], ["Ga", 0.3333, 1.0, 0.4396], ["Ga", 0.1667, 0.1667, 0.4396], ["Ga", 0.3333, 0.5, 0.4396], ["Ga", 0.5, 0.8333, 0.4396], ["Ga", 0.5, 0.3333, 0.4396], ["Ga", 0.6667, 0.6667, 0.4396], ["Ga", 0.8333, 1.0, 0.4396], ["Ga", 0.6667, 0.1667, 0.4396], ["Ga", 0.8333, 0.5, 0.4396], ["Ga", 0.0, 0.8333, 0.4396], ["Ga", 1.0, 0.3333, 0.4396], ["N", 0.0, 0.5, 0.4258], ["N", 0.1667, 0.8333, 0.4258], ["N", 0.0, 0.0, 0.4258], ["N", 0.1667, 0.3333, 0.4258], ["N", 0.3333, 0.6667, 0.4258], ["N", 0.3333, 0.1667, 0.4258], ["N", 0.5, 0.5, 0.4258], ["N", 0.6667, 0.8333, 0.4258], ["N", 0.5, 0.0, 0.4258], ["N", 0.6667, 0.3333, 0.4258], ["N", 0.8333, 0.6667, 0.4258], ["N", 0.8333, 0.1667, 0.4258], ["Ga", 0.0, 0.5, 0.3833], ["Ga", 0.1667, 0.8333, 0.3833], ["Ga", 0.0, 0.0, 0.3833], ["Ga", 0.1667, 0.3333, 0.3833], ["Ga", 0.3333, 0.6667, 0.3833], ["Ga", 0.3333, 0.1667, 0.3833], ["Ga", 0.5, 0.5, 0.3833], ["Ga", 0.6667, 0.8333, 0.3833], ["Ga", 0.5, 0.0, 0.3833], ["Ga", 0.6667, 0.3333, 0.3833], ["Ga", 0.8333, 0.6667, 0.3833], ["Ga", 0.8333, 0.1667, 0.3833], ["N", 0.1667, 0.6667, 0.3694], ["N", 0.3333, 1.0, 0.3694], ["N", 0.1667, 0.1667, 0.3694], ["N", 0.3333, 0.5, 0.3694], ["N", 0.5, 0.8333, 0.3694], ["N", 0.5, 0.3333, 0.3694], ["N", 0.6667, 0.6667, 0.3694], ["N", 0.8333, 1.0, 0.3694], ["N", 0.6667, 0.1667, 0.3694], ["N", 0.8333, 0.5, 0.3694], ["N", 0.0, 0.8333, 0.3694], ["N", 1.0, 0.3333, 0.3694], ["H", 0.3333, 1.0, 0.3473], ["H", 0.1667, 0.1667, 0.3473], ["H", 0.3333, 0.5, 0.3473], ["H", 0.5, 0.8333, 0.3473], ["H", 0.6667, 0.6667, 0.3473], ["H", 0.6667, 0.1667, 0.3473], ["H", 0.8333, 0.5, 0.3473], ["H", 0.0, 0.8333, 0.3473], ["H", 1.0, 0.3333, 0.3473], ["Ga", 0.9957, 0.5011, 0.9992], ["Ga", 0.1702, 0.8347, 0.001], ["Ga", 0.003, 0.0011, 0.0023], ["Ga", 0.1635, 0.3318, 0.0001], ["Ga", 0.328, 0.6649, 0.0002], ["Ga", 0.336, 0.1705, 0.0011], ["Ga", 0.4994, 0.5036, 0.0007], ["Ga", 0.6674, 0.8303, 0.0006], ["Ga", 0.5051, 0.998, 0.9975], ["Ga", 0.6687, 0.3434, 0.0002], ["Ga", 0.8407, 0.6738, 0.0008], ["Ga", 0.833, 0.1659, 0.9986], ["N", 0.1633, 0.6669, 0.015], ["N", 0.3399, 0.0022, 0.0125], ["N", 0.1689, 0.168, 0.0148], ["N", 0.3301, 0.4988, 0.0137], ["N", 0.4998, 0.8305, 0.0136], ["N", 0.5013, 0.3382, 0.0147], ["N", 0.6703, 0.6668, 0.0142], ["N", 0.833, 0.9991, 0.014], ["N", 0.6674, 0.1712, 0.0118], ["N", 0.8336, 0.505, 0.0149], ["N", 0.006, 0.8375, 0.0152], ["N", 0.9965, 0.334, 0.0134], ["Ga", 0.1657, 0.6663, 0.0565], ["Ga", 0.3348, 0.0002, 0.0557], ["Ga", 0.1673, 0.1673, 0.0567], ["Ga", 0.3325, 0.4997, 0.0561], ["Ga", 0.4996, 0.8329, 0.0559], ["Ga", 0.5007, 0.3344, 0.0565], ["Ga", 0.6674, 0.6666, 0.0564], ["Ga", 0.833, 0.0001, 0.0563], ["Ga", 0.6668, 0.1673, 0.0552], ["Ga", 0.8337, 0.5007, 0.0565], ["Ga", 0.0008, 0.8335, 0.057], ["Ga", 0.9992, 0.3336, 0.0558], ["N", 0.0, 0.5, 0.0702], ["N", 0.1667, 0.8333, 0.0702], ["N", 0.0, 0.0, 0.0702], ["N", 0.1667, 0.3333, 0.0702], ["N", 0.3333, 0.6667, 0.0702], ["N", 0.3333, 0.1667, 0.0702], ["N", 0.5, 0.5, 0.0702], ["N", 0.6667, 0.8333, 0.0702], ["N", 0.5, 0.0, 0.0702], ["N", 0.6667, 0.3333, 0.0702], ["N", 0.8333, 0.6667, 0.0702], ["N", 0.8333, 0.1667, 0.0702], ["Ga", 0.0, 0.5, 0.1127], ["Ga", 0.1667, 0.8333, 0.1127], ["Ga", 0.0, 0.0, 0.1127], ["Ga", 0.1667, 0.3333, 0.1127], ["Ga", 0.3333, 0.6667, 0.1127], ["Ga", 0.3333, 0.1667, 0.1127], ["Ga", 0.5, 0.5, 0.1127], ["Ga", 0.6667, 0.8333, 0.1127], ["Ga", 0.5, 0.0, 0.1127], ["Ga", 0.6667, 0.3333, 0.1127], ["Ga", 0.8333, 0.6667, 0.1127], ["Ga", 0.8333, 0.1667, 0.1127], ["N", 0.1667, 0.6667, 0.1266], ["N", 0.3333, 1.0, 0.1266], ["N", 0.1667, 0.1667, 0.1266], ["N", 0.3333, 0.5, 0.1266], ["N", 0.5, 0.8333, 0.1266], ["N", 0.5, 0.3333, 0.1266], ["N", 0.6667, 0.6667, 0.1266], ["N", 0.8333, 1.0, 0.1266], ["N", 0.6667, 0.1667, 0.1266], ["N", 0.8333, 0.5, 0.1266], ["N", 0.0, 0.8333, 0.1266], ["N", 1.0, 0.3333, 0.1266], ["Ga", 0.1667, 0.6667, 0.169], ["Ga", 0.3333, 1.0, 0.169], ["Ga", 0.1667, 0.1667, 0.169], ["Ga", 0.3333, 0.5, 0.169], ["Ga", 0.5, 0.8333, 0.169], ["Ga", 0.5, 0.3333, 0.169], ["Ga", 0.6667, 0.6667, 0.169], ["Ga", 0.8333, 1.0, 0.169], ["Ga", 0.6667, 0.1667, 0.169], ["Ga", 0.8333, 0.5, 0.169], ["Ga", 0.0, 0.8333, 0.169], ["Ga", 1.0, 0.3333, 0.169], ["N", 0.0, 0.5, 0.1829], ["N", 0.1667, 0.8333, 0.1829], ["N", 0.0, 0.0, 0.1829], ["N", 0.1667, 0.3333, 0.1829], ["N", 0.3333, 0.6667, 0.1829], ["N", 0.3333, 0.1667, 0.1829], ["N", 0.5, 0.5, 0.1829], ["N", 0.6667, 0.8333, 0.1829], ["N", 0.5, 0.0, 0.1829], ["N", 0.6667, 0.3333, 0.1829], ["N", 0.8333, 0.6667, 0.1829], ["N", 0.8333, 0.1667, 0.1829], ["Ga", 0.0, 0.5, 0.2254], ["Ga", 0.1667, 0.8333, 0.2254], ["Ga", 0.0, 0.0, 0.2254], ["Ga", 0.1667, 0.3333, 0.2254], ["Ga", 0.3333, 0.6667, 0.2254], ["Ga", 0.3333, 0.1667, 0.2254], ["Ga", 0.5, 0.5, 0.2254], ["Ga", 0.6667, 0.8333, 0.2254], ["Ga", 0.5, 0.0, 0.2254], ["Ga", 0.6667, 0.3333, 0.2254], ["Ga", 0.8333, 0.6667, 0.2254], ["Ga", 0.8333, 0.1667, 0.2254], ["N", 0.1667, 0.6667, 0.2393], ["N", 0.3333, 1.0, 0.2393], ["N", 0.1667, 0.1667, 0.2393], ["N", 0.3333, 0.5, 0.2393], ["N", 0.5, 0.8333, 0.2393], ["N", 0.5, 0.3333, 0.2393], ["N", 0.6667, 0.6667, 0.2393], ["N", 0.8333, 1.0, 0.2393], ["N", 0.6667, 0.1667, 0.2393], ["N", 0.8333, 0.5, 0.2393], ["N", 0.0, 0.8333, 0.2393], ["N", 1.0, 0.3333, 0.2393], ["H", 0.3333, 1.0, 0.2614], ["H", 0.1667, 0.1667, 0.2614], ["H", 0.3333, 0.5, 0.2614], ["H", 0.5, 0.8333, 0.2614], ["H", 0.6667, 0.6667, 0.2614], ["H", 0.6667, 0.1667, 0.2614], ["H", 0.8333, 0.5, 0.2614], ["H", 0.0, 0.8333, 0.2614], ["H", 1.0, 0.3333, 0.2614], ["Ti", 0.9884, 0.1359, 0.943], ["Ti", 0.6783, 0.2438, 0.8964], ["O", 0.051, 0.6387, 0.7375], ["O", 0.648, 0.6863, 0.7024], ["Si", 0.3534, 0.3586, 0.8788], ["Ti", 0.1587, 0.6397, 0.7662], ["O", 0.8467, 0.1937, 0.7425], ["O", 0.1757, 0.6424, 0.6928], ["O", 0.0914, 0.9802, 0.9074], ["Ti", 0.3487, 0.3207, 0.6759], ["O", 0.6637, 0.0615, 0.9024], ["Ti", 0.4901, 0.3307, 0.9395], ["O", 0.452, 0.8075, 0.6999], ["O", 0.5303, 0.2186, 0.9165], ["N", 0.5332, 0.5813, 0.814], ["O", 0.1461, 0.5462, 0.9076], ["O", 0.7854, 0.4336, 0.9055], ["O", 0.4945, 0.5211, 0.9606], ["Ti", 0.663, 0.9826, 0.7784], ["O", 0.1674, 0.8346, 0.9596], ["Si", 0.0496, 0.5181, 0.7133], ["O", 0.3127, 0.3423, 0.7809], ["O", 0.1018, 0.1674, 0.7461], ["O", 0.8854, 0.718, 0.961], ["O", 0.2917, 0.7784, 0.8813], ["O", 0.2403, 0.5536, 0.7977], ["O", 0.5026, 0.7386, 0.8557], ["O", 0.6582, 0.1876, 0.6949], ["O", 0.9543, 0.4731, 0.6467], ["Ti", 0.0743, 0.3886, 0.8835], ["O", 0.216, 0.3634, 0.647], ["O", 0.6164, 0.3816, 0.8097], ["O", 0.1357, 0.8142, 0.6476], ["O", 0.758, 0.8198, 0.8342], ["O", 0.0543, 0.3906, 0.6915], ["Si", 0.0949, 0.0961, 0.8854], ["O", 0.3618, 0.2059, 0.9622], ["N", 0.9696, 0.5182, 0.9591], ["O", 0.0283, 0.7656, 0.8536], ["N", 0.3328, 0.9863, 0.7022], ["Ti", 0.1343, 0.6384, 0.9422], ["O", 0.0207, 0.564, 0.7942], ["O", 0.8733, 0.4226, 0.7087], ["Ti", 0.1687, 0.005, 0.7075], ["O", 0.5385, 0.9722, 0.9591], ["O", 0.6588, 0.8041, 0.6475], ["Ti", 0.8206, 0.4846, 0.7937], ["O", 0.6872, 0.6042, 0.9241], ["O", 0.0205, 0.7001, 0.9145], ["O", 0.969, 0.0349, 0.8611], ["O", 0.8465, 0.3588, 0.8213], ["Ti", 0.5653, 0.2239, 0.783], ["Ti", 0.667, 0.6673, 0.6644], ["Si", 0.589, 0.6578, 0.9392], ["O", 0.4009, 0.3732, 0.9117], ["O", 0.6517, 0.8898, 0.7446], ["Si", 0.7286, 0.2034, 0.8335], ["O", 0.5289, 0.5045, 0.6483], ["N", 0.0201, 0.2828, 0.793], ["O", 0.0179, 0.9972, 0.9617], ["O", 0.4522, 0.9799, 0.651], ["Ti", 0.8177, 0.5393, 0.9366], ["O", 0.0152, 0.8474, 0.6936], ["O", 0.1782, 0.986, 0.7464], ["Ti", 0.3603, 0.9907, 0.7471], ["O", 0.8274, 0.0268, 0.7922], ["O", 0.2432, 0.1969, 0.8705], ["Ti", 0.2095, 0.1456, 0.7747], ["O", 0.0133, 0.9724, 0.6461], ["O", 0.1151, 0.2827, 0.9622], ["O", 0.7348, 0.5714, 0.8493], ["O", 0.0967, 0.0769, 0.8063], ["O", 0.8827, 0.2842, 0.8889], ["O", 0.8487, 0.6624, 0.7985], ["Ti", 0.1046, 0.6874, 0.8772], ["Ti", 0.3856, 0.5242, 0.7856], ["O", 0.2777, 0.6501, 0.9623], ["Ti", 0.8384, 0.3234, 0.6678], ["Si", 0.0051, 0.8332, 0.6589], ["Ti", 0.3857, 0.6745, 0.8866], ["O", 0.4362, 0.6144, 0.751], ["O", 0.8271, 0.121, 0.9592], ["Ti", 0.0641, 0.4354, 0.8177], ["O", 0.5592, 0.8327, 0.8018], ["N", 0.0483, 0.2072, 0.9028], ["Ti", 0.7361, 0.2599, 0.7311], ["O", 0.6352, 0.2219, 0.858], ["O", 0.4857, 0.3005, 0.6945], ["O", 0.6678, 0.8017, 0.9605], ["O", 0.3478, 0.4807, 0.6928], ["O", 0.7957, 0.1094, 0.8441], ["N", 0.7281, 0.3724, 0.7619], ["O", 0.662, 0.299, 0.6487], ["Ti", 0.333, 0.8267, 0.6773], ["O", 0.843, 0.1864, 0.6489], ["O", 0.2056, 0.1743, 0.6933], ["Ti", 0.97, 0.127, 0.8198], ["Ti", 0.2229, 0.5002, 0.6722], ["Ti", 0.5419, 0.7402, 0.7234], ["Ti", 0.0312, 0.2772, 0.7532], ["Ti", 0.0363, 0.8559, 0.9395], ["O", 0.0665, 0.307, 0.8451], ["Ti", 0.5021, 0.1693, 0.6738], ["O", 0.8232, 0.9756, 0.9157], ["O", 0.6305, 0.1204, 0.8054], ["O", 0.3701, 0.194, 0.6478], ["Ti", 0.849, 0.094, 0.8854], ["O", 0.8488, 0.6966, 0.6489], ["O", 0.2958, 0.471, 0.8766], ["Si", 0.5919, 0.7485, 0.8269], ["O", 0.074, 0.5321, 0.8556], ["O", 0.1203, 0.4715, 0.7423], ["N", 0.5143, 0.7326, 0.9171], ["O", 0.671, 0.4022, 0.9614], ["Si", 0.5858, 0.4801, 0.8321], ["O", 0.306, 0.8231, 0.7637], ["O", 0.5679, 0.0938, 0.7517], ["N", 0.381, 0.1357, 0.7752], ["Ti", 0.867, 0.7352, 0.8345], ["O", 0.3162, 0.6736, 0.6485], ["O", 0.4747, 0.3892, 0.8561], ["Ti", 0.6388, 0.938, 0.9337]]}, "definitions": "The barrier for holes is the channel's valence edge less the insulator's, and that for electrons is the insulator's conduction edge less the channel's. By our own rule, the glass's valence edge passes over one filled level for every 20 anions, which in oxides usually puts it 0.2 to 0.7 eV under the highest, and with nitrogen can put it further. Its conduction edge passes over up to as many empty levels that are spread over fewer than ten atoms.", "notes_on_the_results": {"known_limit": "Against 12 measured cases on GaN and SiC, ten of this method's conduction edges were within about 0.8 eV, as often high as low. MgO's was about 3 eV too low, and that of an oxide of Al and Ti 1.5 eV too high. So a change in the barrier for electrons between insulators was no better than predicting none. "}, "run_times": ["r²SCAN and HSE06 on the channel's crystal (4 atoms): 11 s on 16 vCPUs (Intel Xeon).", "melt, quench and vibrations of the glass with PET-MAD, 6 runs (102 atoms): 1,655 to 2,467 s each on 4 vCPUs (AMD EPYC).", "r²SCAN relaxation of the glass in the DFT code, 6 runs (102 atoms): 143 to 379 s each on 16 vCPUs (AMD EPYC, Intel Xeon).", "levels of the glass in the DFT code, once with HSE06 and twice with dielectric-dependent PBE0, 6 runs (102 atoms): 258 to 703 s each on 16 vCPUs (AMD EPYC, Intel Xeon).", "melt and quench of the insulator on the channel with PET-MAD, 10 runs (290 atoms): 901 to 2,071 s each on 16 vCPUs (AMD EPYC, Intel Xeon).", "r²SCAN relaxation of the stack in the DFT code, 10 runs (380 atoms): 364 to 764 s each on 16 vCPUs (AMD EPYC)."]}